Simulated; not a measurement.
{"formula": "MnInCrO4", "space_group": "Imma", "property": "band gap and magnetic moments under pressure", "method": {"name": "r²SCAN+U (U = 1.7 eV on Mn and 1 eV on Cr), from cells of slightly less and more volume with the shape and atoms relaxed, at 0 K", "program": "dft", "known_error": "In our tests of r²SCAN on nine mostly stiff crystals without moments, the gap's dE/d ln V was on average 1.0 eV from the measured one and its dE/dP 7 meV per GPa, though a soft crystal's error per GPa can be many times that, and those tests say nothing of a magnet's slopes."}, "notes": ["The remaining notes are on the crystal's structure and ground state.", "In our tests on oxides, the gap in r²SCAN with a U missed measured ones by 0.5 eV on average, and was about as often too wide as too narrow.", "r²SCAN+U can choose the wrong magnetic order, or give one to a crystal that really has none."], "structure": {"cell": {"a": 6.075, "b": 6.29, "c": 8.777}, "sites": [["Mn", "4e", 0, 0.25, 0.6263], ["In", "4a", 0, 0, 0], ["Cr", "4c", 0.25, 0.25, 0.25], ["O", "8h", 0, 0.0344, 0.247], ["O", "8i", 0.2393, 0.25, 0.021]], "relaxed_in": "r²SCAN+U (U = 1.7 eV on Mn and 1 eV on Cr)", "starting_structure": "a calculated one from the Alexandria database"}, "values": {"gap_slope_with_pressure_meV_per_GPa": 10.4, "gap_slope_with_log_volume_eV": -1.67, "least_direct_gap_slope_with_log_volume_eV": -1.34, "log_moment_slope_with_log_volume": 0.17, "hydrostatic_bulk_modulus_GPa": 162}, "ground_state": {"method": "r²SCAN+U", "program": "dft", "energy_above_hull_meV_per_atom": 36, "band_gap_eV": 2.4, "magnetic_order": "antiferromagnetic"}, "notes_on_the_results": {"notes": ["With 2% less and more volume (steps of 0.02 in ln V), and the shape and atoms relaxed, in the same magnetic order, the pressure changes by +3.37 and −3.10 GPa, which is a bulk modulus of 162 GPa. Each 1% of volume changes a by 0.39%, b by 0.28% and c by 0.33%.", "The r²SCAN+U gap changes by +33 meV when squeezed and by −34 meV when stretched, so dE/d ln V is −1.67 eV and dE/dP is 10.4 meV per GPa.", "The least direct gap changes by +25 meV when squeezed and by −29 meV when stretched, so its dE/d ln V is −1.34 eV and its dE/dP is 8.3 meV per GPa.", "The integral of the spin density's size, which is 1.13 μB per atom, changes by −0.34% when squeezed and by +0.34% when stretched, so d ln m/d ln V is 0.17."]}, "run_times": {"this_property": ["r²SCAN+U relaxation in a fixed cell, 9 runs (28 atoms, 108 k-points, spin-polarised): from 32 s (1 step) to 60 s (4 steps) on 16 vCPUs (AMD EPYC), summing to 6.7 min.", "r²SCAN+U single point with band energies, 3 runs (28 atoms, 108 k-points, bands at 41 k-points, spin-polarised): 16 to 30 s each on 16 vCPUs (AMD EPYC), summing to 74 s.", "Together these used 2.1 vCPU-hours."]}}